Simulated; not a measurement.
{"defect": "Sn in place of Ga", "place": "2.6 Å into the amorphous InGa₃Zn₂O₈ from interface 1, amorphous InGa₃Zn₂O₈ under amorphous HfO₂", "stack": "amorphous HfO₂ on amorphous InGa₃Zn₂O₈", "series": ["Sn on the Ga site of amorphous InGa₃Zn₂O₈ in a stack of amorphous HfO₂ on amorphous InGa₃Zn₂O₈, by its depth at interface 1, amorphous InGa₃Zn₂O₈ under amorphous HfO₂"], "model": "The clean cell has 260 atoms and is 11.0 × 11.0 Å in the plane. It repeats 14 Å of amorphous InGa₃Zn₂O₈ and 12 Å of amorphous HfO₂, with no vacuum. The periodic stack has 14 Å of amorphous InGa₃Zn₂O₈ and 12 Å of amorphous HfO₂, with two abrupt interfaces and no hydrogen. Both glasses were melted and quenched together, with walls to keep their cations from mixing, on the learned potential NEP89, and then annealed on the learned potential PET-MAD, while a restraint kept the layers from polarising along the normal. This one was chosen from 8 that r²SCAN relaxed, by their energies, gaps, built-in fields and odd coordinations. It was quenched as InGaZnO₄, and Ga then replaced half of the In, evenly in depth and on the sites with fewer neighbours. r²SCAN aged it by keeping whichever of 601 local disturbances lowered it, and relaxed its atoms and its period at a fixed area. The glass rearranged on that replacement, with atoms moving by up to 2.3 Å, so a site may have other neighbours than in the InGaZnO₄ stack. It is one model of many possible local structures.", "method": "Plane-wave PAW DFT in our DFT code, with waves that fade out about a cutoff of 510 eV and end at 561, the one k-point (¼, ¼, ¼) and 0.01 eV of Gaussian smearing. The meta-GGA r²SCAN and the screened hybrid HSE06 each relaxed all the atoms, at a fixed lattice. The learned potential PET-MAD, which knows no charge, relaxed 42 starts near this site and proposed 10 forms. Rough neutral single points, and then the relaxed states' orbitals, suggested which charges could be stable with the Fermi level between about 0.0 and 3.1 eV on HSE06's scale below. No charge past ±4 was tried, nor past ±2 in a cell that differs from the clean one only by an O atom or an added H. r²SCAN relaxed the likeliest forms, and some that were built by rule, with the charge +1 or 0. In each charge that it held, it also relaxed any new form among the lowest two that another learned potential found from those forms and 32 or more distortions. That search had two rounds, whose starts and forms are counted together, repeats included. The second had more and other distortions, and handed up to twice as many forms to r²SCAN. HSE06 relaxed the lowest of them and further starts, with the charge +1 or 0. Each charge's lowest state was then solved again, in every functional, with a free spin and a search for lower electronic states. A charge counts only if it stays at the defect. Its periodic images are removed by this study's own solution of Komsa and Pasquarello's model, with a Gaussian charge and a fitted dipole between layers of calculated permittivity, lined up at the far atoms. As a check, HSE06 relaxed each state again in a cell of twice the area, without that search. A layer's band edges are calculated apart, in the same functional on a k-mesh, and lined up by the potential at its inner atoms. They are the bulk material's, and lack a thin layer's confinement, though a monolayer's are those of the lone sheet. A crystal's have r²SCAN's shift from spin–orbit coupling, which nothing else has, and a glass's lie in the tails of its bands. No energy has vibrations or temperature.", "known_errors": "Against 10 measured levels of dangling bonds at Si and SiC under SiO₂, HSE06 was 0.58 eV off on average (28% of the gap). That failed our check, as it did no better between like cases than predicting no change. On Si its +1/0 levels were on average 0.31 eV too low (28%), and its 0/−1 levels 0.13 eV too high (12%). On SiC those of a C adatom over a second-layer C, which may not be the measured centre, were 2.01 eV too high (62%). Against 46 measured levels of main-group defects in bulk crystals, placed in the middle of such stacks' channels, HSE06 gave a value for 43, and was 0.13 eV off on average (7% of the gap). That missed our marks, but beat predicting no change between like cases. Against 24 measured levels of transition metals placed likewise, HSE06 was 0.18 eV off on average (13% of the gap). That passed our check. Against 9 measured levels in insulators, which are less surely assigned, HSE06 gave a value for 7, and was 0.54 eV off on average (8% of the insulator's calculated gap), mostly too low. That missed our marks, but beat predicting no change between like cases. Against 36 measured valence offsets at insulators, HSE06 was 0.73 eV off on average (36% of their size), mostly too low. That missed our marks, but beat predicting no change between like cases. HSE06's isotropic hyperfine couplings were a median of 22% from 9 measured ones. That missed our marks, but beat predicting no change between like cases. A 4×4 k-mesh moved r²SCAN's formation energies of seven defects by up to 0.03 eV (about 1%) in a stack on Si that is 12 Å wide, and a Si vacancy's by 0.18 eV (about 5%) in one of 11 Å. The search for forms had one round unless the method says two, and it can miss a lower one, above all in a glass. After one round, a harder search put some charge over 0.1 eV lower in r²SCAN in 18 of 70 random defects, by 0.55 eV on average (19% of those formation energies) and up to 1.3. After two, a third round did so in 8 of 50 others, by 0.47 eV on average (23% of those formation energies) and up to 1.0. A state with fewer than two unpaired electrons had our DFT code's light search for lower electronic states, and its standard one lowered none of 180 such states. In 139 defects, VASP's r²SCAN levels on the same structures differed by 0.02 eV on average (0.8% of the first layer's HSE06 gap).", "notes": ["None of the other charges that were tried gave HSE06 a deep level in that range. This cell can't show a shallow level.", "In HSE06 the valence band of amorphous HfO₂ reaches into the gap of amorphous InGa₃Zn₂O₈, to 0.48 eV, so a level or a Fermi level under that lies in that band."], "conventions": "Edges, levels and orbitals count from each functional's own valence edge of amorphous InGa₃Zn₂O₈, where that layer comes nearest to the defect. A formation energy has the Fermi level there, and exchanges atoms with grey Sn and α-Ga. A solid element has its r²SCAN structure, a dense k-mesh, and no spin unless it's Cr, Mn, Fe, Co or Ni. A hybrid's energy for a metal is a doubtful zero, as the program often warned there of an unstable state, and its search lowered Co and Ni by 0.1 to 0.3 eV an atom. Atoms keep their numbers in the clean stack. The near atoms' places count from the defect's centre, with z across the layers. Each is at its periodic image nearest that, so a bond may cross the cell's edge. An IAO charge is an atom's charge in our DFT code's intrinsic atomic orbitals.", "the_site_in_the_clean_stack_in_HSE06": {"atoms": [{"atom": "Ga12", "bonds_angstrom": ["O 1.790", "O 1.827", "O 1.855", "O 1.903"], "bond_angles_degrees": [95.0, 100.2, 104.5, 109.0, 121.6, 128.6], "iao_charge": 1.07}]}, "band_edges_eV": {"HSE06": {"amorphous InGa₃Zn₂O₈": {"valence": 0.0, "conduction": 2.86}, "amorphous HfO₂": {"valence": 0.48, "conduction": 6.04}}, "HISS": {"amorphous InGa₃Zn₂O₈": {"valence": 0.0, "conduction": 3.81}, "amorphous HfO₂": {"valence": 0.52, "conduction": 6.87}}, "TASK": {"amorphous InGa₃Zn₂O₈": {"valence": 0.0, "conduction": 2.71}, "amorphous HfO₂": {"valence": 0.35, "conduction": 5.67}}, "r²SCAN": {"amorphous InGa₃Zn₂O₈": {"valence": 0.0, "conduction": 1.71}, "amorphous HfO₂": {"valence": 0.37, "conduction": 4.82}}}, "lowest held charges as the Fermi level rises through the gap of amorphous InGa₃Zn₂O₈": {"HSE06": ["+1"], "HISS": ["+1"], "TASK": ["+1"], "r²SCAN": ["+1"]}, "charge_states": [{"charge": "+1", "formation_energy_eV": {"HSE06": -0.87, "HISS": -1.41, "r²SCAN": -0.13}, "in_HSE06": {"net_spin_moment_mu_B": 0, "atoms": [{"atom": "Sn261", "bonds_angstrom": {"O227": 1.917, "O212": 1.964, "O112": 2.027, "O196": 2.033, "O237": 2.102}, "iao_charge": 1.76}, {"atom": "Ga2", "bonds_angstrom": {"O212": 1.817, "O78": 1.821, "O90": 1.851, "O249": 1.884}, "bond_angles_degrees": [87.7, 95.7, 102.1, 109.1, 112.4, 142.0], "iao_charge": 1.08, "iao_charge_in_the_clean_stack": 1.06}, {"atom": "O91", "bonds_angstrom": {"Hf147": 1.962, "Hf144": 2.044, "In23": 2.466}, "bond_angles_degrees": [88.4, 96.5, 142.2], "iao_charge": -0.75, "iao_charge_in_the_clean_stack": -0.76}, {"atom": "O195", "bonds_angstrom": {"Ga15": 1.945, "Hf143": 2.137, "Hf144": 2.171}, "bond_angles_degrees": [94.1, 98.7, 104.1], "iao_charge": -0.79, "iao_charge_in_the_clean_stack": -0.8}, {"atom": "Zn42", "bonds_angstrom": {"O235": 1.819, "O260": 1.926, "O249": 1.986}, "bond_angles_degrees": [88.7, 130.9, 140.1], "iao_charge": 1.51, "iao_charge_in_the_clean_stack": 1.52}, {"atom": "O112", "bonds_angstrom": {"Ga8": 1.947, "Ga20": 1.992, "Sn261": 2.027}, "bond_angles_degrees": [99.6, 121.8, 127.1], "iao_charge": -0.82, "iao_charge_in_the_clean_stack": -0.83}, {"atom": "Zn57", "bonds_angstrom": {"O85": 1.943, "O73": 1.967, "O117": 2.103, "O193": 2.126}, "bond_angles_degrees": [83.0, 87.2, 95.8, 97.5, 121.6, 152.5], "iao_charge": 1.52, "iao_charge_in_the_clean_stack": 1.52}, {"atom": "O237", "bonds_angstrom": {"Ga15": 1.97, "Sn261": 2.102, "Hf144": 2.197}, "bond_angles_degrees": [92.6, 100.2, 116.6], "iao_charge": -0.87, "iao_charge_in_the_clean_stack": -0.95}], "new_bonds_angstrom": {"Zn57–O117": 2.1, "O73–Hf164": 2.61, "O112–Sn261": 2.03, "Hf178–O242": 2.49, "O196–Sn261": 2.03, "O212–Sn261": 1.96, "O227–Sn261": 1.92, "O237–Sn261": 2.1}, "broken_bonds_angstrom": {"Ga2–O91": 2.64, "Ga2–O195": 2.66, "Zn42–O112": 2.66, "Zn57–O237": 2.82}, "largest_move_of_a_host_atom_angstrom": {"within 5 Å": 0.79, "beyond": 0.37}, "included_correction_for_periodic_images_eV": 0.04, "near_atoms_angstrom": {"Sn261": [0.0, 0.0, 0.0], "O227": [-1.71, 0.84, 0.2], "O212": [1.6, -1.03, 0.5], "O112": [0.47, 0.93, -1.74], "O196": [-0.78, -1.82, -0.48], "O237": [0.8, 1.02, 1.65], "Ga20": [1.05, 2.69, -1.03], "O113": [0.05, -1.77, 2.58], "In23": [0.63, -3.01, 0.95], "O218": [2.74, 1.76, -0.52], "Hf144": [1.77, -0.64, 2.71], "Ga21": [-1.81, 2.77, 0.71], "Ga15": [2.52, 1.95, 1.36], "Ga8": [-0.52, 0.6, -3.38], "O197": [-0.76, 3.29, -0.84], "Zn51": [-2.42, -2.59, 0.5], "In26": [-3.42, 0.6, -0.92], "Ga2": [3.27, -1.5, -0.02], "O85": [-2.15, 2.14, 2.41], "Zn57": [-1.24, 0.88, 3.58], "Zn42": [2.45, -0.26, -3.06], "O235": [0.88, -0.88, -3.73], "O195": [3.51, 0.35, 1.87], "O90": [2.6, -3.19, -0.38], "O249": [3.78, -0.69, -1.64], "O91": [2.6, -2.47, 2.34], "O193": [0.5, -0.06, 4.35], "O117": [-2.17, -0.9, 4.22], "O260": [3.43, 1.36, -3.42], "O78": [4.87, -2.08, 0.63], "O73": [-1.86, 1.69, 5.26], "Hf143": [4.48, 0.9, 3.69], "Hf147": [2.83, -4.26, 3.11]}}, "change of HSE06's formation energy in a cell of twice the area, eV": -0.01, "higher_forms_without_the_electronic_search": {"r²SCAN": [{"eV_higher": 0.44, "net_spin_moment_mu_B": 0, "new_bonds_angstrom": {"Zn57–O117": 2.08, "Zn58–O90": 2.18, "Zn60–O213": 2.17, "O73–Hf164": 2.52, "O112–Sn261": 1.98, "Hf178–O242": 2.35, "O196–Sn261": 2.25, "O197–Sn261": 2.21, "O212–Sn261": 1.99, "O227–Sn261": 1.96, "O237–Sn261": 2.28}, "broken_bonds_angstrom": {"Ga2–O195": 2.72, "Ga8–O211": 2.91, "Ga20–O112": 3.06, "In28–O90": 2.85, "Ga29–O197": 2.91, "Zn57–O237": 2.8, "Zn60–O109": 2.33}}]}}], "charges_tried_and_not_held": {"HSE06": {"0": "an electron lay in the stack's own empty states, wholly or in part"}, "r²SCAN": {"0": "an electron lay in the stack's own empty states, wholly or in part"}}, "agreement_of_the_functionals": {"formation_energies_of_one_sign": "1 of 1"}, "run_times": ["r²SCAN relaxation in our DFT code, 9 runs (260 atoms): 227 to 520 s each on 16 vCPUs (AMD EPYC).", "search of the defect's forms with the learned potential PET-MAD, 2 runs (260 atoms): 256 to 312 s each on 16 vCPUs (AMD EPYC).", "r²SCAN single point with a search for lower states in our DFT code, 2 runs (260 atoms): 201 to 222 s each on 32 vCPUs (AMD EPYC).", "r²SCAN rough single points on the proposed forms in our DFT code, 2 runs (260 atoms): 71 to 210 s each on 16 vCPUs (AMD EPYC).", "relaxations with a learned potential, and not DFT, 2 runs (260 atoms): 8 to 12 s each on one shared H100.", "HSE06 relaxation in our DFT code (260 atoms): 405 s on 32 vCPUs (AMD EPYC).", "HSE06 single point with a search for lower states in our DFT code (260 atoms): 1,134 s on 32 vCPUs (AMD EPYC).", "HSE06 relaxation in our DFT code, 2 runs (260 to 520 atoms): 30 to 81 s each on one H100.", "HSE06 relaxation in our DFT code, 2 runs (260 to 520 atoms): 48 to 54 s each on one H200.", "HSE06 single point with a search for lower states in our DFT code (260 atoms): 65 s on one H200.", "HISS single point with a search for lower states in our DFT code (260 atoms): 80 s on one H100.", "HISS single point with a search for lower states in our DFT code (260 atoms): 1,857 s on 32 vCPUs (Intel Xeon).", "TASK single point with a search for lower states in our DFT code, 2 runs (260 atoms): 219 to 280 s each on 32 vCPUs (AMD EPYC)."]}